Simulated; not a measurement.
{"formula": "Fe2HfIn", "space_group": "Pmma", "property": "electric field gradients and quadrupole couplings", "method": {"name": "r²SCAN", "program": "dft", "known_error": "In our tests on 74 crystals, none a known magnet or with a U, 83 quadrupole couplings lay typically 10% from the measured ones, but small ones can be far off, and in four salts with nearly degenerate d orbitals Fe's Mössbauer splittings were mostly 1.6 to 3 times too large."}, "notes": ["The gradients are for atoms at rest. Vzz is the tensor's principal value of largest size. A coupling is the size of eQVzz/h, for the isotope's tabulated quadrupole moment Q (Stone, IAEA, INDC(NDS)-0833, 2021). A site's number counts its element's sites in the structure's order.", "Spin–orbit coupling is left out, which can move the gradients at and beside Hf and In. In our tests it moved some heavy elements' by next to nothing, and Bi's in Bi₂Se₃ by over half.", "The gradients are those of the magnetic state, whose order, uneven filling of the orbitals or slight distortion can give a site a gradient or an asymmetry that the structure's symmetry forbids. Where it makes a site's atoms differ, the largest is given. An NQR line leaves out the hyperfine field of that order, which would split it.", "The remaining notes are on the crystal's structure and ground state.", "r²SCAN puts the magnetic metals Cr, Fe and Co too low in energy beside many of their compounds, so one that has been made can seem unstable, most of all where that element is among its competing phases.", "r²SCAN can give a metal moments that are too large, or that the real one lacks, and can choose the wrong order."], "caution": "Some of these results are doubtful; see the notes after them.", "values": {"sites": {"Fe1": {"Vzz_1e21_V_per_m2": 7.33, "asymmetry": 0.03}, "Fe2": {"Vzz_1e21_V_per_m2": 5.06, "asymmetry": 0.16}, "Hf": {"Vzz_1e21_V_per_m2": 12.8, "asymmetry": 0.1, "isotope": "177Hf", "quadrupole_coupling_size_MHz": 1043, "highest_NQR_line_MHz": 223}, "In": {"Vzz_1e21_V_per_m2": 6.95, "asymmetry": 0.47, "Vzz_axis": "along a", "isotope": "115In", "quadrupole_coupling_size_MHz": 130, "highest_NQR_line_MHz": 21.2}}}, "structure": {"cell": {"a": 4.926, "b": 3.936, "c": 6.904}, "sites": [["Fe", "2a", 0, 0, 0], ["Fe", "2f", 0.25, 0.5, 0.0986], ["Hf", "2f", 0.25, 0.5, 0.7253], ["In", "2e", 0.25, 0, 0.3666]], "relaxed_in": "r²SCAN", "starting_structure": "a calculated one from the Alexandria database"}, "ground_state": {"method": "r²SCAN", "program": "dft", "energy_above_hull_meV_per_atom": 102, "magnetic_order": "antiferromagnetic"}, "notes_on_the_results": {"notes": ["By Löwdin's projections, In's p orbital along the axis of Vzz holds 0.81 electrons, and the two across it 0.90 each on average. These counts move charge from anions to cations, so they compare only between sites with like neighbours, and to about 0.03 electron. In our tests an imbalance of under 0.2 electron followed the gradient poorly.", "At Fe1, Fe2 and Hf, a coarser mesh of k-points may change the gradient by up to a quarter, or by 0.04 × 10²¹ V/m² where it is small."]}, "run_times": {"this_property": ["r²SCAN single point with electric field gradients, 2 runs (16 atoms, spin-polarised): 62 s (330 k-points) and 2.5 min (704 k-points) on 16 vCPUs (Intel Xeon).", "r²SCAN single point (16 atoms, 330 k-points, spin-polarised): 88 s on 16 vCPUs (Intel Xeon).", "Together these used 79 vCPU-minutes."]}}